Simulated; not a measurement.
{"formula": "CsFeS2", "space_group": "Immm", "property": "Bader charges", "method": {"name": "r²SCAN+rVV10, with Bader's analysis of the density", "program": "our DFT code", "known_error": "In our tests on over 100 crystals, our DFT code's and VASP's mean charges of an element differed by 0.01 e in the median, and by about 0.3 e at most, in perchlorates, where our DFT code's match a calculation with all the electrons."}, "notes": ["Sites are numbered by element in the order of the structure's list, and are given only where an element's atoms differ by 0.05 e or more.", "A Bader charge is not an oxidation state: in a salt it's usually smaller, and in an alloy it also counts how the atoms share the space.", "Our own script averages the atoms' charges, and gives any maximum of the density on a bond between two like atoms of a non-metal or metalloid to those atoms.", "The remaining notes are on the crystal's structure and ground state.", "Without a U, the gap in r²SCAN+rVV10 of a compound with moments on an open d shell can be several times too narrow.", "r²SCAN+rVV10 can choose the wrong magnetic order, or give one to a crystal that really has none."], "values": {"mean_charges_e": {"Cs": 0.83, "Fe": 1.1, "S": -0.96}, "charges_of_unlike_sites_e": {"S1": -0.94, "S2": -0.99}, "mean_basin_volumes_Å3": {"Cs": 37.1, "Fe": 11.4, "S": 32.4}}, "structure": {"cell": {"a": 5.436, "b": 7.103, "c": 11.737}, "sites": [["Cs", "4i", 0, 0, 0.3305], ["Fe", "4e", 0.2486, 0, 0], ["S", "4g", 0, 0.2485, 0], ["S", "4j", 0.5, 0, 0.1504]], "relaxed_in": "r²SCAN+rVV10", "starting_structure": "a measured one from the Crystallography Open Database"}, "ground_state": {"method": "r²SCAN+rVV10", "program": "our DFT code", "energy_above_hull_meV_per_atom": 0, "magnetic_order": "antiferromagnetic"}, "run_times": {"this_property": ["Our DFT code, r²SCAN+rVV10 single point with Bader charges (8 atoms, 192 k-points, spin-polarised): 32 s on 16 vCPUs (Intel Xeon)."]}}